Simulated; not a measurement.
{"formula": "Th2CBr3", "space_group": "C2/m", "property": "band gap", "method": {"name": "HSE06, without phonons or spin–orbit coupling, but for the values that name the coupling", "program": "dft", "known_error": "In our tests on 27 semiconductors to which it gave under 1 eV, HSE06 missed the measured gap by 0.2 eV on average."}, "notes": ["HSE06's band edges were sought on its k-mesh, at points where the ground state's bands lie at or near their edges, and where its own levels pointed to a narrower gap. So a place that symmetry doesn't fix is usually taken from those bands, and is only rough.", "The change that spin–orbit coupling makes to the gap is from HSE06 made self-consistent with it.", "Coordinates of k are in the reciprocal axes of the conventional cell."], "caution": "The crystal's structure or ground state is in some doubt; see the notes after the results.", "values": {"band_gap_eV": 0.32, "gap_type": "indirect", "valence_top_at": "zone-boundary point k = (0.5, 0.5, 0)", "conduction_bottom_at": "zone-boundary point k = (0, 0, 0.5)", "least_direct_gap_eV": 0.84, "least_direct_gap_at": "near k = (0.03, 0.5, −0.5)", "band_gap_with_spin_orbit_eV": 0.27, "least_direct_gap_with_spin_orbit_eV": 0.82}, "structure": {"cell": {"a": 16.837, "b": 4.155, "c": 11.111, "beta": 119.08}, "sites": [["Th", "4i", 0.0826, 0, 0.4531], ["Th", "4i", 0.3692, 0, 0.2187], ["C", "4i", 0.0781, 0, 0.6635], ["Br", "4i", 0.1615, 0, 0.018], ["Br", "4i", 0.267, 0, 0.3821], ["Br", "4i", 0.4499, 0, 0.7743]], "relaxed_in": "r²SCAN+rVV10", "starting_structure": "a calculated one from the Alexandria database"}, "ground_state": {"method": "r²SCAN+rVV10", "program": "dft", "energy_above_hull_meV_per_atom": 4, "band_gap_eV": 0.21, "band_gap_with_spin_orbit_eV": 0.17, "magnetic_order": "none"}, "notes_on_the_results": {"notes": ["The remaining notes are on the crystal's structure and ground state.", "The crystal's strongest bonds, judged by their lengths, formed layers before its relaxation, and now form a three-dimensional network."]}, "run_times": {"this_property": ["HSE06 single point with band energies, 3 runs (12 atoms): from 27 s (16 k-points, bands at 4 k-points) to 54 s (54 k-points, bands at 6 k-points) on 16 vCPUs (Intel Xeon), summing to 2.2 min.", "HSE06+SOC single point with band energies (12 atoms, 16 k-points, bands at 4 k-points): 3.5 min on 16 vCPUs (Intel Xeon).", "Together these used 93 vCPU-minutes."]}}